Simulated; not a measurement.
{"series": "The size of Pd on a site in metals", "what_changes": "the host", "about": "These values are gathered from the members' own records, and the series may have further members that aren't given here. A pair of members is compared in the methods that have both. The methods disagree on it if two put it in opposite orders, each by more than any stated margin, and it's otherwise too close to tell if one is within that margin. Signs are counted likewise. A percentage is null where the mean size is within the margin. Agreement between methods doesn't show that they're right.", "quantities": [{"quantity": "the relaxation volume, in Å³", "methods_and_checks": ["Plane-wave PAW DFT, from supercells' stresses, with each method on its own lattice. On about 4×4×4 k-points the main method (PBEsol, or RPBE in Fe, Co and Ni) missed 63 measured volumes of solutes and vacancies in elemental metals by just over 25% of their mean size on average, with every clear sign right, which narrowly fails a mark that was set beforehand. It was worst in iron and for both vacancies that were checked, whose contractions came out about twice the measured ones. No compound was checked. The series' departures from straight lines depend on the k-mesh, and are unsure."], "members": [{"member": "bcc Fe", "RPBE": 9.4, "PBEsol": 6.4}, {"member": "bcc Mo", "PBEsol": -0.6, "r²SCAN": -0.7, "RPBE": -0.2}, {"member": "bcc Nb", "PBEsol": -3.8, "r²SCAN": -4.1, "RPBE": -3.6}, {"member": "bcc Ta", "PBEsol": -3.7, "r²SCAN": -4.0, "RPBE": -3.6}, {"member": "bcc W", "PBEsol": -0.6, "r²SCAN": -0.6, "RPBE": -0.3}, {"member": "fcc Ag", "note": "In this host even 6×6×6 k-points leave a solute's relaxation volume somewhat uncertain.", "RPBE": -3.9}, {"member": "fcc Al", "PBEsol": -5.8, "r²SCAN": -3.9, "RPBE": -5.2}, {"member": "fcc Au", "r²SCAN": -2.8, "RPBE": -3.0}, {"member": "fcc Co", "RPBE": 5.2, "PBEsol": 4.8}, {"member": "fcc Cu", "PBEsol": 3.8, "r²SCAN": 4.1, "RPBE": 3.9}, {"member": "fcc Ir", "PBEsol": 0.4, "r²SCAN": 0.5, "RPBE": 0.7}, {"member": "fcc Ni", "RPBE": 5.2, "PBEsol": 4.8}, {"member": "fcc Pt", "PBEsol": -0.6, "RPBE": -0.4}, {"member": "fcc Rh", "PBEsol": 1.0, "r²SCAN": 1.1, "RPBE": 1.3}, {"member": "hcp Co", "RPBE": 5.5, "PBEsol": 5.0}, {"member": "hcp Ru", "PBEsol": 1.0, "r²SCAN": 1.1, "RPBE": 1.4}, {"member": "hcp Ti", "PBEsol": -3.7, "r²SCAN": -4.2, "RPBE": -3.7}]}]}